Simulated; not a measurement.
{"material": "amorphous Si₀.₈Ca₀.₂O₁.₃₁N₀.₃₃ on GaN", "family": "amorphous insulators on GaN and silicon carbide", "design": {"channel": "GaN", "host": "Si", "guest": "Ca", "share": 0.2, "nitrogen": 0.2}, "what": "one periodic stack of amorphous Si₀.₈Ca₀.₂O₁.₃₁N₀.₃₃ and GaN(0001), with two interfaces", "formula": "Ca10Ga120H18N138O72Si40", "method": "Quenched from the melt with the learned potential PET-MAD, and partly relaxed in r²SCAN with the channel's inner planes held. The barriers use this stack's line-up, HSE06 edges for the channel, and dielectric-dependent PBE0 edges for the vibrating glass. The channel is two mirrored halves, whose backs are capped with hydrogen and face each other across a gap.", "check_against_measurements": {"summary": "Barriers for holes were compared with 18 photoemission values from three groups, mostly of simple oxides on GaN. A change of insulator within one group's values was 0.63 eV off, against 1.03 eV for predicting no change, but among the metal oxides alone it was hardly better than predicting no change. Barriers for electrons failed the same check (1.6 eV off, no better than no change), and oxynitrides, the interface's own dipole and the other properties are unchecked.", "properties": {"barrier for holes": {"bar": "missed, with an error in a change of 0.63 eV, where 0.5 was allowed and predicting no change gives 1.03", "least_change_taken_as_resolved": "0.65 eV"}}, "failed": {"barrier for electrons": "an error in a change of 1.63 eV, against a bar of 0.50 and 1.60 for predicting no change"}}, "known_limit": "Against 12 measured cases on GaN and SiC, ten of this method's conduction edges were within about 0.8 eV, as often high as low. MgO's was about 3 eV too low, and that of an oxide of Al and Ti 1.5 eV too high. So a change in the barrier for electrons between insulators was no better than predicting none.", "caveats": ["By our own rule, a cell is partly crystallised if its cations' strongest Bragg peak is over half a perfect crystal's. Glassy ones have 0.15 to 0.4 of it, and some lie between.", "The hybrid's gaps of these glasses can miss those of real films by about 2 eV either way. Silica's is 9.9 eV against a measured 8.9 (Afanas'ev and Stesmans, 2000), and MgO's barriers on GaN are 2.3 eV for holes and 0.1 for electrons, against a measured 1.2 and 2.8 (Supardan and colleagues, 2019)."], "against_photoemission": "This very pair wasn't compared. In the check's SiO₂ on GaN, the barrier for holes is within 0.1 eV of the median of 2 series of measurements (whose values span 1.2 eV). Nitrogen moves the valence edge, and this design may miss by another amount.", "quench_ps": 13.8, "partly_crystallised": false, "strongest_bragg_peak_of_the_cations": 0.155, "barriers_ev": {"electrons": 2.998, "holes": 0.741}, "r2scan_gap_at_one_k_point_ev": 1.353, "largest_force_left_ev_angstrom": 0.097, "structure_from_learned_potential": {"lattice_angstrom": [[9.567, 5.524, 0.0], [-9.567, 5.524, 0.0], [0.0, 0.0, 48.906]], "sites_fractional": [["Ga", 0.0047, 0.4947, 0.5765], ["Ga", 0.1618, 0.8256, 0.5728], ["Ga", 0.9977, 0.9999, 0.5743], ["Ga", 0.1635, 0.3304, 0.5711], ["Ga", 0.34, 0.6661, 0.5731], ["Ga", 0.3244, 0.1564, 0.574], ["Ga", 0.4934, 0.4926, 0.5747], ["Ga", 0.6684, 0.834, 0.5744], ["Ga", 0.4975, 0.9976, 0.573], ["Ga", 0.6598, 0.3296, 0.572], ["Ga", 0.8309, 0.6654, 0.572], ["Ga", 0.8255, 0.1674, 0.5742], ["N", 0.1674, 0.6609, 0.5618], ["N", 0.3297, 0.9936, 0.5605], ["N", 0.164, 0.1635, 0.5601], ["N", 0.3319, 0.4972, 0.5597], ["N", 0.5024, 0.8348, 0.5604], ["N", 0.4921, 0.326, 0.5608], ["N", 0.6601, 0.6598, 0.5605], ["N", 0.8347, 0.0059, 0.5605], ["N", 0.66, 0.1652, 0.5593], ["N", 0.8347, 0.4958, 0.5631], ["N", 0.9982, 0.8315, 0.5594], ["N", 0.9948, 0.3305, 0.5606], ["Ga", 0.1668, 0.6655, 0.5211], ["Ga", 0.3333, 0.9994, 0.5206], ["Ga", 0.166, 0.1655, 0.5204], ["Ga", 0.3339, 0.5, 0.5203], ["Ga", 0.501, 0.8339, 0.5206], ["Ga", 0.4983, 0.3326, 0.5207], ["Ga", 0.6652, 0.6659, 0.5208], ["Ga", 0.834, 0.0012, 0.5209], ["Ga", 0.666, 0.166, 0.52], ["Ga", 0.8344, 0.4996, 0.5211], ["Ga", 0.0001, 0.8339, 0.5202], ["Ga", 0.9985, 0.3329, 0.5207], ["N", 0.0, 0.5, 0.5075], ["N", 0.1667, 0.8333, 0.5075], ["N", 0.0, 0.0, 0.5075], ["N", 0.1667, 0.3333, 0.5075], ["N", 0.3333, 0.6667, 0.5075], ["N", 0.3333, 0.1667, 0.5075], ["N", 0.5, 0.5, 0.5075], ["N", 0.6667, 0.8333, 0.5075], ["N", 0.5, 0.0, 0.5075], ["N", 0.6667, 0.3333, 0.5075], ["N", 0.8333, 0.6667, 0.5075], ["N", 0.8333, 0.1667, 0.5075], ["Ga", 0.0, 0.5, 0.4675], ["Ga", 0.1667, 0.8333, 0.4675], ["Ga", 0.0, 0.0, 0.4675], ["Ga", 0.1667, 0.3333, 0.4675], ["Ga", 0.3333, 0.6667, 0.4675], ["Ga", 0.3333, 0.1667, 0.4675], ["Ga", 0.5, 0.5, 0.4675], ["Ga", 0.6667, 0.8333, 0.4675], ["Ga", 0.5, 0.0, 0.4675], ["Ga", 0.6667, 0.3333, 0.4675], ["Ga", 0.8333, 0.6667, 0.4675], ["Ga", 0.8333, 0.1667, 0.4675], ["N", 0.1667, 0.6667, 0.4544], ["N", 0.3333, 1.0, 0.4544], ["N", 0.1667, 0.1667, 0.4544], ["N", 0.3333, 0.5, 0.4544], ["N", 0.5, 0.8333, 0.4544], ["N", 0.5, 0.3333, 0.4544], ["N", 0.6667, 0.6667, 0.4544], ["N", 0.8333, 1.0, 0.4544], ["N", 0.6667, 0.1667, 0.4544], ["N", 0.8333, 0.5, 0.4544], ["N", 0.0, 0.8333, 0.4544], ["N", 1.0, 0.3333, 0.4544], ["Ga", 0.1667, 0.6667, 0.4144], ["Ga", 0.3333, 1.0, 0.4144], ["Ga", 0.1667, 0.1667, 0.4144], ["Ga", 0.3333, 0.5, 0.4144], ["Ga", 0.5, 0.8333, 0.4144], ["Ga", 0.5, 0.3333, 0.4144], ["Ga", 0.6667, 0.6667, 0.4144], ["Ga", 0.8333, 1.0, 0.4144], ["Ga", 0.6667, 0.1667, 0.4144], ["Ga", 0.8333, 0.5, 0.4144], ["Ga", 0.0, 0.8333, 0.4144], ["Ga", 1.0, 0.3333, 0.4144], ["N", 0.0, 0.5, 0.4013], ["N", 0.1667, 0.8333, 0.4013], ["N", 0.0, 0.0, 0.4013], ["N", 0.1667, 0.3333, 0.4013], ["N", 0.3333, 0.6667, 0.4013], ["N", 0.3333, 0.1667, 0.4013], ["N", 0.5, 0.5, 0.4013], ["N", 0.6667, 0.8333, 0.4013], ["N", 0.5, 0.0, 0.4013], ["N", 0.6667, 0.3333, 0.4013], ["N", 0.8333, 0.6667, 0.4013], ["N", 0.8333, 0.1667, 0.4013], ["Ga", 0.0, 0.5, 0.3613], ["Ga", 0.1667, 0.8333, 0.3613], ["Ga", 0.0, 0.0, 0.3613], ["Ga", 0.1667, 0.3333, 0.3613], ["Ga", 0.3333, 0.6667, 0.3613], ["Ga", 0.3333, 0.1667, 0.3613], ["Ga", 0.5, 0.5, 0.3613], ["Ga", 0.6667, 0.8333, 0.3613], ["Ga", 0.5, 0.0, 0.3613], ["Ga", 0.6667, 0.3333, 0.3613], ["Ga", 0.8333, 0.6667, 0.3613], ["Ga", 0.8333, 0.1667, 0.3613], ["N", 0.1667, 0.6667, 0.3482], ["N", 0.3333, 1.0, 0.3482], ["N", 0.1667, 0.1667, 0.3482], ["N", 0.3333, 0.5, 0.3482], ["N", 0.5, 0.8333, 0.3482], ["N", 0.5, 0.3333, 0.3482], ["N", 0.6667, 0.6667, 0.3482], ["N", 0.8333, 1.0, 0.3482], ["N", 0.6667, 0.1667, 0.3482], ["N", 0.8333, 0.5, 0.3482], ["N", 0.0, 0.8333, 0.3482], ["N", 1.0, 0.3333, 0.3482], ["H", 0.3333, 1.0, 0.3273], ["H", 0.1667, 0.1667, 0.3273], ["H", 0.3333, 0.5, 0.3273], ["H", 0.5, 0.8333, 0.3273], ["H", 0.6667, 0.6667, 0.3273], ["H", 0.6667, 0.1667, 0.3273], ["H", 0.8333, 0.5, 0.3273], ["H", 0.0, 0.8333, 0.3273], ["H", 1.0, 0.3333, 0.3273], ["Ga", 0.9917, 0.4992, 0.0023], ["Ga", 0.1758, 0.8353, 0.999], ["Ga", 0.0063, 0.9998, 0.997], ["Ga", 0.1711, 0.3327, 0.006], ["Ga", 0.3221, 0.6529, 0.0007], ["Ga", 0.3388, 0.1678, 0.0029], ["Ga", 0.4975, 0.4931, 0.9951], ["Ga", 0.6591, 0.8392, 0.0021], ["Ga", 0.5069, 0.9962, 0.0015], ["Ga", 0.6742, 0.3508, 0.9973], ["Ga", 0.8368, 0.6781, 0.9969], ["Ga", 0.8408, 0.1717, 0.0021], ["N", 0.1618, 0.6627, 0.0132], ["N", 0.3418, 0.0004, 0.0134], ["N", 0.1651, 0.1633, 0.014], ["N", 0.3386, 0.4964, 0.0142], ["N", 0.4867, 0.8211, 0.0147], ["N", 0.503, 0.3368, 0.0135], ["N", 0.6627, 0.6693, 0.0097], ["N", 0.836, 0.9991, 0.0123], ["N", 0.6719, 0.1756, 0.0112], ["N", 0.832, 0.5135, 0.0141], ["N", 0.0088, 0.8381, 0.0121], ["N", 0.0048, 0.3352, 0.0142], ["Ga", 0.1662, 0.6668, 0.0531], ["Ga", 0.3339, 0.9993, 0.0533], ["Ga", 0.1658, 0.1645, 0.0539], ["Ga", 0.3365, 0.5008, 0.0538], ["Ga", 0.4979, 0.8314, 0.0541], ["Ga", 0.5013, 0.3352, 0.0527], ["Ga", 0.6659, 0.6652, 0.0516], ["Ga", 0.8348, 0.9993, 0.053], ["Ga", 0.6669, 0.1694, 0.0525], ["Ga", 0.8319, 0.5021, 0.0531], ["Ga", 0.0009, 0.8333, 0.0521], ["Ga", 0.0003, 0.334, 0.0544], ["N", 0.0, 0.5, 0.0662], ["N", 0.1667, 0.8333, 0.0662], ["N", 0.0, 0.0, 0.0662], ["N", 0.1667, 0.3333, 0.0662], ["N", 0.3333, 0.6667, 0.0662], ["N", 0.3333, 0.1667, 0.0662], ["N", 0.5, 0.5, 0.0662], ["N", 0.6667, 0.8333, 0.0662], ["N", 0.5, 0.0, 0.0662], ["N", 0.6667, 0.3333, 0.0662], ["N", 0.8333, 0.6667, 0.0662], ["N", 0.8333, 0.1667, 0.0662], ["Ga", 0.0, 0.5, 0.1062], ["Ga", 0.1667, 0.8333, 0.1062], ["Ga", 0.0, 0.0, 0.1062], ["Ga", 0.1667, 0.3333, 0.1062], ["Ga", 0.3333, 0.6667, 0.1062], ["Ga", 0.3333, 0.1667, 0.1062], ["Ga", 0.5, 0.5, 0.1062], ["Ga", 0.6667, 0.8333, 0.1062], ["Ga", 0.5, 0.0, 0.1062], ["Ga", 0.6667, 0.3333, 0.1062], ["Ga", 0.8333, 0.6667, 0.1062], ["Ga", 0.8333, 0.1667, 0.1062], ["N", 0.1667, 0.6667, 0.1193], ["N", 0.3333, 1.0, 0.1193], ["N", 0.1667, 0.1667, 0.1193], ["N", 0.3333, 0.5, 0.1193], ["N", 0.5, 0.8333, 0.1193], ["N", 0.5, 0.3333, 0.1193], ["N", 0.6667, 0.6667, 0.1193], ["N", 0.8333, 1.0, 0.1193], ["N", 0.6667, 0.1667, 0.1193], ["N", 0.8333, 0.5, 0.1193], ["N", 0.0, 0.8333, 0.1193], ["N", 1.0, 0.3333, 0.1193], ["Ga", 0.1667, 0.6667, 0.1593], ["Ga", 0.3333, 1.0, 0.1593], ["Ga", 0.1667, 0.1667, 0.1593], ["Ga", 0.3333, 0.5, 0.1593], ["Ga", 0.5, 0.8333, 0.1593], ["Ga", 0.5, 0.3333, 0.1593], ["Ga", 0.6667, 0.6667, 0.1593], ["Ga", 0.8333, 1.0, 0.1593], ["Ga", 0.6667, 0.1667, 0.1593], ["Ga", 0.8333, 0.5, 0.1593], ["Ga", 0.0, 0.8333, 0.1593], ["Ga", 1.0, 0.3333, 0.1593], ["N", 0.0, 0.5, 0.1724], ["N", 0.1667, 0.8333, 0.1724], ["N", 0.0, 0.0, 0.1724], ["N", 0.1667, 0.3333, 0.1724], ["N", 0.3333, 0.6667, 0.1724], ["N", 0.3333, 0.1667, 0.1724], ["N", 0.5, 0.5, 0.1724], ["N", 0.6667, 0.8333, 0.1724], ["N", 0.5, 0.0, 0.1724], ["N", 0.6667, 0.3333, 0.1724], ["N", 0.8333, 0.6667, 0.1724], ["N", 0.8333, 0.1667, 0.1724], ["Ga", 0.0, 0.5, 0.2124], ["Ga", 0.1667, 0.8333, 0.2124], ["Ga", 0.0, 0.0, 0.2124], ["Ga", 0.1667, 0.3333, 0.2124], ["Ga", 0.3333, 0.6667, 0.2124], ["Ga", 0.3333, 0.1667, 0.2124], ["Ga", 0.5, 0.5, 0.2124], ["Ga", 0.6667, 0.8333, 0.2124], ["Ga", 0.5, 0.0, 0.2124], ["Ga", 0.6667, 0.3333, 0.2124], ["Ga", 0.8333, 0.6667, 0.2124], ["Ga", 0.8333, 0.1667, 0.2124], ["N", 0.1667, 0.6667, 0.2255], ["N", 0.3333, 1.0, 0.2255], ["N", 0.1667, 0.1667, 0.2255], ["N", 0.3333, 0.5, 0.2255], ["N", 0.5, 0.8333, 0.2255], ["N", 0.5, 0.3333, 0.2255], ["N", 0.6667, 0.6667, 0.2255], ["N", 0.8333, 1.0, 0.2255], ["N", 0.6667, 0.1667, 0.2255], ["N", 0.8333, 0.5, 0.2255], ["N", 0.0, 0.8333, 0.2255], ["N", 1.0, 0.3333, 0.2255], ["H", 0.3333, 1.0, 0.2464], ["H", 0.1667, 0.1667, 0.2464], ["H", 0.3333, 0.5, 0.2464], ["H", 0.5, 0.8333, 0.2464], ["H", 0.6667, 0.6667, 0.2464], ["H", 0.6667, 0.1667, 0.2464], ["H", 0.8333, 0.5, 0.2464], ["H", 0.0, 0.8333, 0.2464], ["H", 1.0, 0.3333, 0.2464], ["O", 0.314, 0.2623, 0.7341], ["Ca", 0.6895, 0.6279, 0.8284], ["O", 0.7922, 0.0411, 0.8723], ["O", 0.3283, 0.1739, 0.9665], ["Si", 0.9547, 0.8652, 0.9391], ["Si", 0.6692, 0.2747, 0.9181], ["Si", 0.5369, 0.2463, 0.7659], ["N", 0.2634, 0.4968, 0.6498], ["N", 0.24, 0.1542, 0.914], ["Si", 0.1332, 0.9752, 0.6885], ["O", 0.6093, 0.9565, 0.9726], ["Si", 0.1697, 0.7765, 0.9351], ["O", 0.8639, 0.2972, 0.819], ["O", 0.9661, 0.899, 0.6969], ["O", 0.1325, 0.5599, 0.69], ["O", 0.6081, 0.3021, 0.613], ["Ca", 0.5817, 0.8875, 0.6411], ["Si", 0.2558, 0.5245, 0.6848], ["O", 0.8879, 0.4066, 0.9717], ["Si", 0.8182, 0.8624, 0.6843], ["Si", 0.5156, 0.7629, 0.8682], ["Si", 0.0044, 0.2303, 0.9394], ["O", 0.2653, 0.5714, 0.9667], ["O", 0.5052, 0.5259, 0.7304], ["O", 0.9341, 0.4755, 0.7777], ["Si", 0.4087, 0.5618, 0.6288], ["Si", 0.1494, 0.9579, 0.6221], ["Si", 0.3002, 0.0697, 0.8043], ["N", 0.8508, 0.8611, 0.9113], ["O", 0.777, 0.6528, 0.8716], ["N", 0.4468, 0.4764, 0.9556], ["O", 0.0117, 0.2852, 0.6525], ["Si", 0.2336, 0.6091, 0.8934], ["Si", 0.9209, 0.2044, 0.7402], ["Si", 0.3912, 0.9304, 0.8958], ["O", 0.7132, 0.929, 0.783], ["O", 0.5383, 0.6568, 0.6502], ["O", 0.3814, 0.1072, 0.7748], ["O", 0.1657, 0.2968, 0.9531], ["Si", 0.5433, 0.6696, 0.715], ["O", 0.8624, 0.4477, 0.6823], ["O", 0.5111, 0.9483, 0.7609], ["O", 0.0782, 0.5332, 0.8827], ["N", 0.3754, 0.0578, 0.8765], ["Si", 0.6614, 0.0767, 0.8698], ["O", 0.1531, 0.3328, 0.6082], ["O", 0.6973, 0.204, 0.8915], ["Si", 0.3051, 0.4854, 0.9457], ["Si", 0.662, 0.633, 0.6628], ["Ca", 0.9125, 0.5748, 0.643], ["O", 0.2778, 0.1068, 0.6109], ["O", 0.3495, 0.6497, 0.8691], ["O", 0.5952, 0.7967, 0.7356], ["O", 0.6706, 0.1892, 0.9453], ["O", 0.3962, 0.6732, 0.6093], ["Si", 0.0311, 0.842, 0.7927], ["Ca", 0.9123, 0.0235, 0.8026], ["O", 0.0415, 0.1621, 0.733], ["Si", 0.6466, 0.9373, 0.7541], ["O", 0.5074, 0.3779, 0.7722], ["Si", 0.5342, 0.3785, 0.6338], ["O", 0.7907, 0.2141, 0.6093], ["O", 0.1522, 0.8223, 0.6108], ["O", 0.8388, 0.6846, 0.6096], ["O", 0.7041, 0.9883, 0.922], ["Ca", 0.6035, 0.3077, 0.69], ["O", 0.0528, 0.6171, 0.9422], ["O", 0.1283, 0.4431, 0.8021], ["N", 0.0391, 0.0206, 0.958], ["O", 0.593, 0.7762, 0.8399], ["O", 0.1481, 0.9549, 0.6556], ["O", 0.4208, 0.0324, 0.9227], ["Si", 0.7237, 0.699, 0.898], ["O", 0.9873, 0.5938, 0.7285], ["N", 0.4585, 0.4525, 0.6134], ["O", 0.6523, 0.4335, 0.9657], ["O", 0.2214, 0.3849, 0.7016], ["O", 0.3873, 0.665, 0.7969], ["N", 0.0906, 0.7678, 0.7724], ["O", 0.8625, 0.7466, 0.9616], ["N", 0.669, 0.4949, 0.6537], ["O", 0.0737, 0.8405, 0.9246], ["Si", 0.9385, 0.4585, 0.941], ["N", 0.6126, 0.1337, 0.8407], ["O", 0.5228, 0.0218, 0.6111], ["Si", 0.8417, 0.8303, 0.6196], ["O", 0.7287, 0.4272, 0.8347], ["O", 0.406, 0.6474, 0.6973], ["O", 0.8213, 0.7804, 0.6537], ["N", 0.0043, 0.969, 0.6134], ["N", 0.1289, 0.0094, 0.8019], ["O", 0.4267, 0.2701, 0.6556], ["O", 0.2243, 0.9395, 0.7072], ["Ca", 0.5093, 0.8783, 0.8072], ["Si", 0.382, 0.149, 0.9072], ["Si", 0.0457, 0.611, 0.7595], ["O", 0.6713, 0.5823, 0.9216], ["O", 0.2419, 0.8446, 0.9642], ["Si", 0.7029, 0.0642, 0.9492], ["O", 0.0364, 0.4935, 0.6159], ["O", 0.0041, 0.3669, 0.9299], ["O", 0.5938, 0.7251, 0.892], ["Si", 0.435, 0.0894, 0.8442], ["N", 0.7126, 0.8554, 0.611], ["O", 0.2997, 0.4382, 0.7667], ["Ca", 0.3086, 0.9119, 0.745], ["O", 0.7698, 0.0629, 0.7356], ["O", 0.9716, 0.1387, 0.9125], ["N", 0.9372, 0.3271, 0.7199], ["O", 0.6438, 0.2555, 0.79], ["Si", 0.1012, 0.4044, 0.6312], ["O", 0.641, 0.1612, 0.6561], ["N", 0.2707, 0.7706, 0.9086], ["Si", 0.5678, 0.445, 0.9393], ["Si", 0.9769, 0.4782, 0.706], ["Si", 0.4081, 0.4047, 0.7517], ["Si", 0.1837, 0.2383, 0.7153], ["Si", 0.2032, 0.1434, 0.9462], ["O", 0.3963, 0.1953, 0.827], ["O", 0.8766, 0.7858, 0.8039], ["O", 0.3466, 0.9622, 0.8212], ["Si", 0.7089, 0.2875, 0.8208], ["O", 0.1908, 0.6019, 0.7582], ["O", 0.8136, 0.4282, 0.9193], ["O", 0.1726, 0.1411, 0.6894], ["O", 0.9381, 0.2299, 0.774], ["O", 0.8695, 0.1479, 0.9618], ["Si", 0.6421, 0.1732, 0.6234], ["N", 0.6828, 0.7026, 0.6947], ["Si", 0.967, 0.365, 0.7929], ["N", 0.5178, 0.9183, 0.8776], ["O", 0.2797, 0.52, 0.9151], ["O", 0.7703, 0.9695, 0.6758], ["Ca", 0.209, 0.2258, 0.6441], ["Si", 0.2604, 0.5461, 0.7817], ["Ca", 0.8351, 0.1963, 0.6792], ["O", 0.5724, 0.2411, 0.7349], ["Si", 0.831, 0.9993, 0.9026], ["Ca", 0.8788, 0.5138, 0.872], ["N", 0.5341, 0.3051, 0.9166]]}, "structure_after_r2scan": {"lattice_angstrom": [[9.567, 5.524, 0.0], [-9.567, 5.524, 0.0], [0.0, 0.0, 48.906]], "sites_fractional": [["Ga", 0.0063, 0.4955, 0.5767], ["Ga", 0.1638, 0.8269, 0.573], ["Ga", 0.9996, 0.0004, 0.5745], ["Ga", 0.1652, 0.331, 0.5716], ["Ga", 0.3419, 0.6668, 0.5732], ["Ga", 0.3264, 0.1574, 0.5742], ["Ga", 0.4949, 0.4931, 0.575], ["Ga", 0.6702, 0.8347, 0.575], ["Ga", 0.4996, 0.9987, 0.5733], ["Ga", 0.6618, 0.3303, 0.5723], ["Ga", 0.8328, 0.6664, 0.5723], ["Ga", 0.8276, 0.1684, 0.5743], ["N", 0.1691, 0.6618, 0.5619], ["N", 0.3317, 0.9948, 0.5606], ["N", 0.1657, 0.1644, 0.5604], ["N", 0.3334, 0.4975, 0.5599], ["N", 0.5043, 0.8359, 0.5605], ["N", 0.4941, 0.3267, 0.561], ["N", 0.6619, 0.6604, 0.5607], ["N", 0.8366, 0.0066, 0.5607], ["N", 0.6618, 0.1663, 0.5594], ["N", 0.8363, 0.4966, 0.5631], ["N", 1.0, 0.8321, 0.5595], ["N", 0.9969, 0.3316, 0.5607], ["Ga", 0.1669, 0.6657, 0.5213], ["Ga", 0.3335, 0.9996, 0.5208], ["Ga", 0.1661, 0.1657, 0.5207], ["Ga", 0.334, 0.4999, 0.5205], ["Ga", 0.5013, 0.8342, 0.5208], ["Ga", 0.4985, 0.3326, 0.5209], ["Ga", 0.6653, 0.666, 0.521], ["Ga", 0.8342, 0.0013, 0.5211], ["Ga", 0.6661, 0.1661, 0.5202], ["Ga", 0.8346, 0.4998, 0.5213], ["Ga", 0.0002, 0.834, 0.5204], ["Ga", 0.9989, 0.333, 0.5209], ["N", 0.0, 0.5, 0.5075], ["N", 0.1667, 0.8333, 0.5075], ["N", 0.0, 0.0, 0.5075], ["N", 0.1667, 0.3333, 0.5075], ["N", 0.3333, 0.6667, 0.5075], ["N", 0.3333, 0.1667, 0.5075], ["N", 0.5, 0.5, 0.5075], ["N", 0.6667, 0.8333, 0.5075], ["N", 0.5, 0.0, 0.5075], ["N", 0.6667, 0.3333, 0.5075], ["N", 0.8333, 0.6667, 0.5075], ["N", 0.8333, 0.1667, 0.5075], ["Ga", 0.0, 0.5, 0.4675], ["Ga", 0.1667, 0.8333, 0.4675], ["Ga", 0.0, 0.0, 0.4675], ["Ga", 0.1667, 0.3333, 0.4675], ["Ga", 0.3333, 0.6667, 0.4675], ["Ga", 0.3333, 0.1667, 0.4675], ["Ga", 0.5, 0.5, 0.4675], ["Ga", 0.6667, 0.8333, 0.4675], ["Ga", 0.5, 0.0, 0.4675], ["Ga", 0.6667, 0.3333, 0.4675], ["Ga", 0.8333, 0.6667, 0.4675], ["Ga", 0.8333, 0.1667, 0.4675], ["N", 0.1667, 0.6667, 0.4544], ["N", 0.3333, 1.0, 0.4544], ["N", 0.1667, 0.1667, 0.4544], ["N", 0.3333, 0.5, 0.4544], ["N", 0.5, 0.8333, 0.4544], ["N", 0.5, 0.3333, 0.4544], ["N", 0.6667, 0.6667, 0.4544], ["N", 0.8333, 1.0, 0.4544], ["N", 0.6667, 0.1667, 0.4544], ["N", 0.8333, 0.5, 0.4544], ["N", 0.0, 0.8333, 0.4544], ["N", 1.0, 0.3333, 0.4544], ["Ga", 0.1667, 0.6667, 0.4144], ["Ga", 0.3333, 1.0, 0.4144], ["Ga", 0.1667, 0.1667, 0.4144], ["Ga", 0.3333, 0.5, 0.4144], ["Ga", 0.5, 0.8333, 0.4144], ["Ga", 0.5, 0.3333, 0.4144], ["Ga", 0.6667, 0.6667, 0.4144], ["Ga", 0.8333, 1.0, 0.4144], ["Ga", 0.6667, 0.1667, 0.4144], ["Ga", 0.8333, 0.5, 0.4144], ["Ga", 0.0, 0.8333, 0.4144], ["Ga", 1.0, 0.3333, 0.4144], ["N", 0.0, 0.5, 0.4013], ["N", 0.1667, 0.8333, 0.4013], ["N", 0.0, 0.0, 0.4013], ["N", 0.1667, 0.3333, 0.4013], ["N", 0.3333, 0.6667, 0.4013], ["N", 0.3333, 0.1667, 0.4013], ["N", 0.5, 0.5, 0.4013], ["N", 0.6667, 0.8333, 0.4013], ["N", 0.5, 0.0, 0.4013], ["N", 0.6667, 0.3333, 0.4013], ["N", 0.8333, 0.6667, 0.4013], ["N", 0.8333, 0.1667, 0.4013], ["Ga", 0.0, 0.5, 0.3613], ["Ga", 0.1667, 0.8333, 0.3613], ["Ga", 0.0, 0.0, 0.3613], ["Ga", 0.1667, 0.3333, 0.3613], ["Ga", 0.3333, 0.6667, 0.3613], ["Ga", 0.3333, 0.1667, 0.3613], ["Ga", 0.5, 0.5, 0.3613], ["Ga", 0.6667, 0.8333, 0.3613], ["Ga", 0.5, 0.0, 0.3613], ["Ga", 0.6667, 0.3333, 0.3613], ["Ga", 0.8333, 0.6667, 0.3613], ["Ga", 0.8333, 0.1667, 0.3613], ["N", 0.1667, 0.6667, 0.3482], ["N", 0.3333, 1.0, 0.3482], ["N", 0.1667, 0.1667, 0.3482], ["N", 0.3333, 0.5, 0.3482], ["N", 0.5, 0.8333, 0.3482], ["N", 0.5, 0.3333, 0.3482], ["N", 0.6667, 0.6667, 0.3482], ["N", 0.8333, 1.0, 0.3482], ["N", 0.6667, 0.1667, 0.3482], ["N", 0.8333, 0.5, 0.3482], ["N", 0.0, 0.8333, 0.3482], ["N", 1.0, 0.3333, 0.3482], ["H", 0.3333, 1.0, 0.3273], ["H", 0.1667, 0.1667, 0.3273], ["H", 0.3333, 0.5, 0.3273], ["H", 0.5, 0.8333, 0.3273], ["H", 0.6667, 0.6667, 0.3273], ["H", 0.6667, 0.1667, 0.3273], ["H", 0.8333, 0.5, 0.3273], ["H", 0.0, 0.8333, 0.3273], ["H", 1.0, 0.3333, 0.3273], ["Ga", 0.991, 0.4995, 0.002], ["Ga", 0.1751, 0.8357, 0.999], ["Ga", 0.0058, 0.0007, 0.9968], ["Ga", 0.1711, 0.3341, 0.0049], ["Ga", 0.3222, 0.6543, 0.0006], ["Ga", 0.338, 0.1684, 0.0026], ["Ga", 0.4973, 0.4939, 0.9948], ["Ga", 0.6592, 0.8397, 0.0018], ["Ga", 0.5058, 0.9968, 0.001], ["Ga", 0.674, 0.3523, 0.9971], ["Ga", 0.8359, 0.6788, 0.9967], ["Ga", 0.8397, 0.1723, 0.0018], ["N", 0.1614, 0.663, 0.0132], ["N", 0.3413, 0.0013, 0.0133], ["N", 0.1648, 0.1648, 0.0138], ["N", 0.3381, 0.4972, 0.014], ["N", 0.4872, 0.8226, 0.0146], ["N", 0.5023, 0.3373, 0.0134], ["N", 0.6623, 0.6698, 0.0098], ["N", 0.8354, 0.0003, 0.0122], ["N", 0.6714, 0.1763, 0.0112], ["N", 0.832, 0.5143, 0.014], ["N", 0.0083, 0.8389, 0.0121], ["N", 0.0045, 0.3358, 0.014], ["Ga", 0.166, 0.6668, 0.053], ["Ga", 0.334, 0.9996, 0.0531], ["Ga", 0.1657, 0.1649, 0.0536], ["Ga", 0.3361, 0.5006, 0.0535], ["Ga", 0.4978, 0.8315, 0.0539], ["Ga", 0.5012, 0.3353, 0.0525], ["Ga", 0.6657, 0.6653, 0.0514], ["Ga", 0.8348, 0.9995, 0.0528], ["Ga", 0.6667, 0.1695, 0.0524], ["Ga", 0.8318, 0.5022, 0.053], ["Ga", 0.0009, 0.8334, 0.052], ["Ga", 0.0006, 0.3341, 0.0541], ["N", 0.0, 0.5, 0.0662], ["N", 0.1667, 0.8333, 0.0662], ["N", 0.0, 0.0, 0.0662], ["N", 0.1667, 0.3333, 0.0662], ["N", 0.3333, 0.6667, 0.0662], ["N", 0.3333, 0.1667, 0.0662], ["N", 0.5, 0.5, 0.0662], ["N", 0.6667, 0.8333, 0.0662], ["N", 0.5, 0.0, 0.0662], ["N", 0.6667, 0.3333, 0.0662], ["N", 0.8333, 0.6667, 0.0662], ["N", 0.8333, 0.1667, 0.0662], ["Ga", 0.0, 0.5, 0.1062], ["Ga", 0.1667, 0.8333, 0.1062], ["Ga", 0.0, 0.0, 0.1062], ["Ga", 0.1667, 0.3333, 0.1062], ["Ga", 0.3333, 0.6667, 0.1062], ["Ga", 0.3333, 0.1667, 0.1062], ["Ga", 0.5, 0.5, 0.1062], ["Ga", 0.6667, 0.8333, 0.1062], ["Ga", 0.5, 0.0, 0.1062], ["Ga", 0.6667, 0.3333, 0.1062], ["Ga", 0.8333, 0.6667, 0.1062], ["Ga", 0.8333, 0.1667, 0.1062], ["N", 0.1667, 0.6667, 0.1193], ["N", 0.3333, 1.0, 0.1193], ["N", 0.1667, 0.1667, 0.1193], ["N", 0.3333, 0.5, 0.1193], ["N", 0.5, 0.8333, 0.1193], ["N", 0.5, 0.3333, 0.1193], ["N", 0.6667, 0.6667, 0.1193], ["N", 0.8333, 1.0, 0.1193], ["N", 0.6667, 0.1667, 0.1193], ["N", 0.8333, 0.5, 0.1193], ["N", 0.0, 0.8333, 0.1193], ["N", 1.0, 0.3333, 0.1193], ["Ga", 0.1667, 0.6667, 0.1593], ["Ga", 0.3333, 1.0, 0.1593], ["Ga", 0.1667, 0.1667, 0.1593], ["Ga", 0.3333, 0.5, 0.1593], ["Ga", 0.5, 0.8333, 0.1593], ["Ga", 0.5, 0.3333, 0.1593], ["Ga", 0.6667, 0.6667, 0.1593], ["Ga", 0.8333, 1.0, 0.1593], ["Ga", 0.6667, 0.1667, 0.1593], ["Ga", 0.8333, 0.5, 0.1593], ["Ga", 0.0, 0.8333, 0.1593], ["Ga", 1.0, 0.3333, 0.1593], ["N", 0.0, 0.5, 0.1724], ["N", 0.1667, 0.8333, 0.1724], ["N", 0.0, 0.0, 0.1724], ["N", 0.1667, 0.3333, 0.1724], ["N", 0.3333, 0.6667, 0.1724], ["N", 0.3333, 0.1667, 0.1724], ["N", 0.5, 0.5, 0.1724], ["N", 0.6667, 0.8333, 0.1724], ["N", 0.5, 0.0, 0.1724], ["N", 0.6667, 0.3333, 0.1724], ["N", 0.8333, 0.6667, 0.1724], ["N", 0.8333, 0.1667, 0.1724], ["Ga", 0.0, 0.5, 0.2124], ["Ga", 0.1667, 0.8333, 0.2124], ["Ga", 0.0, 0.0, 0.2124], ["Ga", 0.1667, 0.3333, 0.2124], ["Ga", 0.3333, 0.6667, 0.2124], ["Ga", 0.3333, 0.1667, 0.2124], ["Ga", 0.5, 0.5, 0.2124], ["Ga", 0.6667, 0.8333, 0.2124], ["Ga", 0.5, 0.0, 0.2124], ["Ga", 0.6667, 0.3333, 0.2124], ["Ga", 0.8333, 0.6667, 0.2124], ["Ga", 0.8333, 0.1667, 0.2124], ["N", 0.1667, 0.6667, 0.2255], ["N", 0.3333, 1.0, 0.2255], ["N", 0.1667, 0.1667, 0.2255], ["N", 0.3333, 0.5, 0.2255], ["N", 0.5, 0.8333, 0.2255], ["N", 0.5, 0.3333, 0.2255], ["N", 0.6667, 0.6667, 0.2255], ["N", 0.8333, 1.0, 0.2255], ["N", 0.6667, 0.1667, 0.2255], ["N", 0.8333, 0.5, 0.2255], ["N", 0.0, 0.8333, 0.2255], ["N", 1.0, 0.3333, 0.2255], ["H", 0.3333, 1.0, 0.2464], ["H", 0.1667, 0.1667, 0.2464], ["H", 0.3333, 0.5, 0.2464], ["H", 0.5, 0.8333, 0.2464], ["H", 0.6667, 0.6667, 0.2464], ["H", 0.6667, 0.1667, 0.2464], ["H", 0.8333, 0.5, 0.2464], ["H", 0.0, 0.8333, 0.2464], ["H", 1.0, 0.3333, 0.2464], ["O", 0.3156, 0.2647, 0.7347], ["Ca", 0.6828, 0.6305, 0.8284], ["O", 0.791, 0.0441, 0.8722], ["O", 0.3274, 0.1763, 0.9663], ["Si", 0.9527, 0.8677, 0.939], ["Si", 0.6685, 0.2782, 0.9178], ["Si", 0.5355, 0.2459, 0.7663], ["N", 0.2668, 0.5013, 0.6502], ["N", 0.2394, 0.1602, 0.9139], ["Si", 0.138, 0.9745, 0.6888], ["O", 0.6083, 0.9587, 0.9722], ["Si", 0.1686, 0.7788, 0.9353], ["O", 0.8634, 0.2939, 0.819], ["O", 0.9712, 0.8985, 0.6972], ["O", 0.137, 0.5618, 0.6909], ["O", 0.6116, 0.3048, 0.6135], ["Ca", 0.5873, 0.893, 0.6422], ["Si", 0.2598, 0.526, 0.6852], ["O", 0.8858, 0.4075, 0.9715], ["Si", 0.823, 0.8639, 0.6849], ["Si", 0.5137, 0.766, 0.8689], ["Si", 0.0034, 0.2333, 0.9393], ["O", 0.2651, 0.5742, 0.9666], ["O", 0.5086, 0.528, 0.7312], ["O", 0.9358, 0.4744, 0.7782], ["Si", 0.4121, 0.5646, 0.6292], ["Si", 0.1532, 0.9609, 0.6223], ["Si", 0.2976, 0.0707, 0.8043], ["N", 0.8497, 0.8637, 0.911], ["O", 0.7717, 0.6539, 0.8715], ["N", 0.4452, 0.478, 0.9554], ["O", 0.0141, 0.2889, 0.653], ["Si", 0.2313, 0.6117, 0.8934], ["Si", 0.9251, 0.2066, 0.741], ["Si", 0.3889, 0.9336, 0.896], ["O", 0.7161, 0.9346, 0.7841], ["O", 0.5416, 0.6592, 0.6505], ["O", 0.3796, 0.1062, 0.7749], ["O", 0.1635, 0.3001, 0.9535], ["Si", 0.5477, 0.6721, 0.7159], ["O", 0.8669, 0.4514, 0.6833], ["O", 0.5119, 0.9481, 0.7614], ["O", 0.0753, 0.5362, 0.8831], ["N", 0.3756, 0.0626, 0.8766], ["Si", 0.6592, 0.0786, 0.8699], ["O", 0.1561, 0.3349, 0.6088], ["O", 0.6968, 0.2075, 0.8913], ["Si", 0.304, 0.488, 0.9455], ["Si", 0.6651, 0.6355, 0.6632], ["Ca", 0.9155, 0.5757, 0.6441], ["O", 0.2813, 0.1102, 0.6111], ["O", 0.3475, 0.6529, 0.8692], ["O", 0.601, 0.8003, 0.7363], ["O", 0.6689, 0.1913, 0.9449], ["O", 0.3992, 0.6734, 0.6091], ["Si", 0.0278, 0.8445, 0.7935], ["Ca", 0.9121, 0.0277, 0.8054], ["O", 0.0422, 0.1611, 0.7325], ["Si", 0.6497, 0.9403, 0.755], ["O", 0.5066, 0.3775, 0.7729], ["Si", 0.5376, 0.3811, 0.6343], ["O", 0.7944, 0.2178, 0.6091], ["O", 0.1578, 0.8263, 0.6109], ["O", 0.8422, 0.6859, 0.6099], ["O", 0.7046, 0.9915, 0.9218], ["Ca", 0.6066, 0.3123, 0.691], ["O", 0.0521, 0.6196, 0.9428], ["O", 0.1312, 0.4464, 0.8031], ["N", 0.0381, 0.0236, 0.9578], ["O", 0.5938, 0.7825, 0.8408], ["O", 0.1519, 0.9572, 0.6558], ["O", 0.4143, 0.0336, 0.9231], ["Si", 0.7212, 0.7015, 0.8981], ["O", 0.9937, 0.5983, 0.7294], ["N", 0.461, 0.4537, 0.6138], ["O", 0.652, 0.4377, 0.966], ["O", 0.225, 0.3834, 0.7009], ["O", 0.3937, 0.6645, 0.798], ["N", 0.0867, 0.7682, 0.7737], ["O", 0.86, 0.7505, 0.9617], ["N", 0.6727, 0.4976, 0.654], ["O", 0.072, 0.8425, 0.9247], ["Si", 0.9375, 0.4613, 0.9409], ["N", 0.6106, 0.1343, 0.8405], ["O", 0.528, 0.0248, 0.6113], ["Si", 0.8445, 0.8315, 0.6199], ["O", 0.7305, 0.4279, 0.8344], ["O", 0.4098, 0.6479, 0.6981], ["O", 0.8245, 0.7828, 0.654], ["N", 0.0073, 0.9702, 0.6135], ["N", 0.1269, 0.0122, 0.8019], ["O", 0.4311, 0.2731, 0.6563], ["O", 0.2289, 0.936, 0.707], ["Ca", 0.5093, 0.8803, 0.8077], ["Si", 0.3804, 0.1522, 0.9073], ["Si", 0.047, 0.6128, 0.7608], ["O", 0.6724, 0.5858, 0.9219], ["O", 0.2411, 0.8469, 0.9643], ["Si", 0.7019, 0.0669, 0.9489], ["O", 0.039, 0.4956, 0.616], ["O", 0.0022, 0.3692, 0.9298], ["O", 0.5892, 0.725, 0.8927], ["Si", 0.4335, 0.0924, 0.8442], ["N", 0.7145, 0.8557, 0.6114], ["O", 0.2997, 0.4406, 0.7669], ["Ca", 0.3071, 0.9066, 0.7458], ["O", 0.7721, 0.0668, 0.7365], ["O", 0.9717, 0.1419, 0.9124], ["N", 0.9419, 0.3307, 0.721], ["O", 0.6435, 0.254, 0.79], ["Si", 0.1045, 0.4072, 0.6316], ["O", 0.6473, 0.1641, 0.6563], ["N", 0.2691, 0.7729, 0.9087], ["Si", 0.5679, 0.4481, 0.9392], ["Si", 0.9818, 0.4818, 0.7071], ["Si", 0.409, 0.4066, 0.7524], ["Si", 0.1862, 0.2385, 0.7155], ["Si", 0.2021, 0.1454, 0.946], ["O", 0.3948, 0.1975, 0.8267], ["O", 0.8746, 0.7889, 0.8053], ["O", 0.3429, 0.9631, 0.8216], ["Si", 0.7095, 0.2872, 0.8207], ["O", 0.1955, 0.6096, 0.76], ["O", 0.8127, 0.4319, 0.9194], ["O", 0.1785, 0.1403, 0.69], ["O", 0.9467, 0.2321, 0.7746], ["O", 0.8683, 0.1503, 0.9616], ["Si", 0.647, 0.1764, 0.6237], ["N", 0.6864, 0.705, 0.6952], ["Si", 0.9705, 0.3655, 0.7935], ["N", 0.5164, 0.9213, 0.8782], ["O", 0.2761, 0.5209, 0.915], ["O", 0.7779, 0.9731, 0.6762], ["Ca", 0.2133, 0.2283, 0.6452], ["Si", 0.2637, 0.5489, 0.7829], ["Ca", 0.8399, 0.1994, 0.6805], ["O", 0.5721, 0.2425, 0.7353], ["Si", 0.8311, 0.0028, 0.9024], ["Ca", 0.8766, 0.5184, 0.8715], ["N", 0.5333, 0.3084, 0.9165]]}, "definitions": "The barrier for holes is the channel's valence edge less the insulator's, and that for electrons is the insulator's conduction edge less the channel's. By our own rule, the glass's valence edge passes over one filled level for every 20 anions, which in oxides usually puts it 0.2 to 0.7 eV under the highest, and with nitrogen can put it further. Its conduction edge passes over up to as many empty levels that are spread over fewer than ten atoms.", "run_times": ["r²SCAN and HSE06 on the channel's crystal (4 atoms): 11 s on 16 vCPUs (Intel Xeon).", "melt, quench and vibrations of the glass with PET-MAD, 6 runs (119 atoms): 2,065 to 2,385 s each on 4 vCPUs (AMD EPYC).", "r²SCAN relaxation of the glass in the DFT code, 6 runs (119 atoms): 214 to 523 s each on 16 vCPUs (Intel Xeon).", "levels of the glass in the DFT code, once with HSE06 and twice with dielectric-dependent PBE0, 6 runs (119 atoms): 252 to 469 s each on 16 vCPUs (Intel Xeon).", "melt and quench of the insulator on the channel with PET-MAD, 10 runs (308 atoms): 1,116 to 2,116 s each on 16 vCPUs (AMD EPYC, Intel Xeon).", "r²SCAN relaxation of the stack in the DFT code, 10 runs (398 atoms): 508 to 1,209 s each on 16 vCPUs (Intel Xeon)."]}